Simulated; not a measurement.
{"formula": "Fe2RuI8", "space_group": "C2/m", "property": "electric field gradients and quadrupole couplings", "method": {"name": "r²SCAN+U+rVV10 (U = 2.5 eV on Fe)", "program": "dft", "known_error": "In our tests on 74 crystals, none a known magnet or with a U, 83 quadrupole couplings lay typically 10% from the measured ones, but small ones can be far off, and in four salts with nearly degenerate d orbitals Fe's Mössbauer splittings were mostly 1.6 to 3 times too large."}, "notes": ["The gradients are for atoms at rest. Vzz is the tensor's principal value of largest size. A coupling is the size of eQVzz/h, for the isotope's tabulated quadrupole moment Q (Stone, IAEA, INDC(NDS)-0833, 2021). A site's number counts its element's sites in the structure's order.", "Spin–orbit coupling is left out, which can move the gradients at and beside I. In our tests it moved some heavy elements' by next to nothing, and Bi's in Bi₂Se₃ by over half.", "The gradients are those of the magnetic state, whose order, uneven filling of the orbitals or slight distortion can give a site a gradient or an asymmetry that the structure's symmetry forbids. Where it makes a site's atoms differ, the largest is given. An NQR line leaves out the hyperfine field of that order, which would split it.", "The remaining notes are on the crystal's structure and ground state.", "The magnetic orders were compared without spin–orbit coupling, which is strong on Ru, and can change which is lowest.", "r²SCAN+U+rVV10 can choose the wrong magnetic order, or give one to a crystal that really has none."], "caution": "Some of these results are doubtful; see the notes after them.", "structure": {"cell": {"a": 14.138, "b": 8.467, "c": 6.591, "beta": 89.82}, "sites": [["Fe", "4i", 0.1606, 0, 0.3856], ["Ru", "2a", 0, 0, 0], ["I", "4i", 0.1632, 0, 0.7823], ["I", "4i", 0.3347, 0, 0.3006], ["I", "8j", 0.0727, 0.2377, 0.2314]], "relaxed_in": "r²SCAN+U+rVV10 (U = 2.5 eV on Fe)", "starting_structure": "a calculated one from the Alexandria database"}, "values": {"sites": {"Fe": {"Vzz_1e21_V_per_m2": 3.08, "asymmetry": 0.51}, "Ru": {"Vzz_1e21_V_per_m2": -7.94, "asymmetry": 0.91, "isotope": "101Ru", "quadrupole_coupling_size_MHz": 88.3, "highest_NQR_line_MHz": 23.7}, "I1": {"Vzz_1e21_V_per_m2": -45.1, "asymmetry": 0.97, "Vzz_axis": "along b", "isotope": "127I", "quadrupole_coupling_size_MHz": 751, "highest_NQR_line_MHz": 200}, "I2": {"Vzz_1e21_V_per_m2": 30.8, "asymmetry": 0.28, "Vzz_axis": "towards a neighbouring Fe", "isotope": "127I", "quadrupole_coupling_size_MHz": 513, "highest_NQR_line_MHz": 152}, "I3": {"Vzz_1e21_V_per_m2": -45.1, "asymmetry": 0.52, "Vzz_axis": "at 88° to its shortest bond (to Fe)", "isotope": "127I", "quadrupole_coupling_size_MHz": 751, "highest_NQR_line_MHz": 215}}}, "ground_state": {"method": "r²SCAN+U+rVV10", "program": "dft", "energy_above_hull_meV_per_atom": 101, "magnetic_order": "antiferromagnetic"}, "notes_on_the_results": {"notes": ["By Löwdin's projections, I1's p orbital along the axis of Vzz holds 1.94 electrons, and the two across it 1.66 each on average; I2's p orbital along the axis of Vzz holds 1.67 electrons, and the two across it 1.88 each on average; I3's p orbital along the axis of Vzz holds 1.92 electrons, and the two across it 1.64 each on average. These counts move charge from anions to cations, so they compare only between sites with like neighbours, and to about 0.03 electron. In our tests such counts followed large changes of a gradient, but not always those of about 10%.", "Where the asymmetry is near 1, Vzz's sign and axis say little.", "The remaining notes are on the crystal's structure and ground state.", "The electrons with a U may settle in several states, and this is the lowest that a search found in this cell.", "The ground state's band edges weren't searched for again with spin–orbit coupling, so its gap with that may be too wide.", "The crystal has moments on Ru, which has no U, and in our tests on such compounds the gap in r²SCAN+U+rVV10 was typically a third of HSE06's."]}, "run_times": {"this_property": ["r²SCAN+U+rVV10 single point with electric field gradients (22 atoms, 48 k-points, spin-polarised): 58 s on 16 vCPUs (AMD EPYC).", "r²SCAN+U+rVV10 single point (22 atoms, 48 k-points, spin-polarised): 57 s on 16 vCPUs (AMD EPYC).", "Together these used 31 vCPU-minutes."]}}